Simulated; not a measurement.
{"formula": "CsRhF4", "space_group": "P-1", "property": "relaxed structure and formation energy", "method": {"name": "r²SCAN", "program": "dft", "known_error": "On oxides and halides in our tests, it missed measured formation enthalpies by 0.07 eV per atom and volumes by 1% on average. Its competing phases and elements may have used any of our builds. Put on one zero, their energies agreed within 0.13 meV per atom in nine of ten, but about one magnetic run in fifty ended in another state."}, "notes": ["A learned potential took the relaxation's first steps, and DFT finished it. No distortion of lower symmetry was looked for, except any that an order of spins or orbitals brings, so the crystal may be unstable against one.", "The hull is built from a list of measured and predicted phases of these elements, in the same method. Most of those were relaxed by a learned potential and then loosely by DFT, which in a few left the potential's cell as it was.", "In our tests the cohesive energies of 22 transition metals missed by 0.4 eV per atom on average, and a compound carries its elements' errors in proportion.", "A label such as F1 counts that element's sites, in the structure's order.", "The formation energy is relative to bcc Cs, fcc Rh and F₂ molecules.", "In our tests on compounds of Rh, Ir, Pd, Pt or Au with oxygen or a halogen, the gap in r²SCAN was typically 30 to 50% narrower than HSE06's, which may itself be too wide."], "structure": {"cell": {"a": 5.209, "b": 6.531, "c": 7.451, "alpha": 110.97, "beta": 109.7, "gamma": 91.5}, "sites": [["Cs", "2i", 0.1053, 0.1803, 0.3634], ["Rh", "2i", 0.3055, 0.5939, 0.1083], ["F", "2i", 0.0503, 0.2921, 0.9745], ["F", "2i", 0.2725, 0.6374, 0.3704], ["F", "2i", 0.3514, 0.5409, 0.8334], ["F", "2i", 0.4707, 0.1145, 0.7662]], "relaxed_in": "r²SCAN", "before_relaxation": {"source": "a guess, made by putting other elements into another crystal's structure, and relaxing or resizing it with learned potentials", "space_group": "P-1", "cell": {"a": 5.182, "b": 6.597, "c": 7.402, "alpha": 111.41, "beta": 109.39, "gamma": 91.63}, "sites": [["Cs", "2i", 0.107, 0.1812, 0.3622], ["Rh", "2i", 0.3054, 0.5918, 0.1099], ["F", "2i", 0.0505, 0.2909, 0.9704], ["F", "2i", 0.2704, 0.6308, 0.3732], ["F", "2i", 0.3512, 0.5451, 0.8338], ["F", "2i", 0.4678, 0.1178, 0.7588]]}}, "values": {"formation_energy_eV_per_atom": -2.277, "energy_above_hull_meV_per_atom": 0, "cohesive_energy_eV_per_atom": 3.88, "band_gap_eV": 2.22, "gap_is_direct": true, "least_direct_gap_eV": 2.22, "density_g_per_cm3": 4.71, "volume_Å3_per_atom": 18.31, "magnetic_order": "none", "dimensions_of_bonding": 3, "is_polar": false, "nearest_neighbours_Å": {"Rh–F": 1.93, "Cs–F": 3.07}, "neighbours": {"Cs": "11 F at 3.07 to 3.69 Å [1 more F at 4.23 Å]", "Rh": "6 F at 1.93 to 2.05 Å [RhF₆ octahedron, angles 83 to 95°]", "F1": "2 Rh at 2.00 and 2.05 Å (97° apart) and 2 Cs at 3.07 and 3.16 Å", "F2": "1 Rh at 1.94 Å and 4 Cs (3 at 3.07 to 3.21 and 1 at 3.69 Å)", "F3": "2 Rh at 2.00 and 2.05 Å (97° apart) and 2 Cs at 3.22 and 3.30 Å", "F4": "1 Rh at 1.93 Å and 3 Cs (1 at 3.14, 1 at 3.15 and 1 at 3.17 Å)"}, "shortest_distances_of_other_pairs_Å": {"Rh–Rh": 3.02, "Cs–Rh": 3.81, "Cs–Cs": 3.96}, "lowest_mixture_of_other_formulas": [{"formula": "Cs2RhF5", "space_group": "Pnma", "share_of_atoms": 0.667, "formation_energy_eV_per_atom": -2.508, "structure_is_by_analogy": true}, {"formula": "RhF3", "space_group": "R-3c", "share_of_atoms": 0.333, "formation_energy_eV_per_atom": -1.811, "structure_is_from": "the Materials Project"}], "energy_above_that_mixture_meV_per_atom": -2}, "notes_on_the_results": {"notes": ["Through its 6 F, Rh shares edges with 2 Rh. That count leaves out Cs.", "Another structure of this formula, one from Alexandria in space group P-1 too but with its atoms arranged differently, lies 9 meV per atom above the crystal.", "The relaxed crystal is itself among the listed phases, one built by analogy with a form of CsCoF₄.", "No moments survive from a start with parallel spins.", "The band gap is direct, at a point near k = (0.21, 0.41, −0.02). Here k is in the reciprocal axes of the conventional cell."]}, "run_times": {"relaxation_and_ground_state": ["The learned potential PET-MAD, first guess at the structure, which DFT may not use (12 atoms): 11 s on 4 vCPUs (Intel Xeon).", "r²SCAN single point (12 atoms, 45 k-points, spin-polarised): 22 s on 4 vCPUs (Intel Xeon).", "r²SCAN single point (12 atoms, 180 k-points): 12 s on 16 vCPUs (Intel Xeon).", "r²SCAN relaxation (12 atoms, 45 k-points, 5 steps): 12 s on 16 vCPUs (Intel Xeon).", "r²SCAN single point with band energies (12 atoms, 45 k-points, bands at 150 k-points): 7 s on 16 vCPUs (Intel Xeon).", "r²SCAN single point with band energies (12 atoms, 45 k-points, bands at 31 k-points): 23 s on 4 vCPUs (Intel Xeon).", "Together these used 12 vCPU-minutes."]}}